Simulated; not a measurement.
{"formula": "Ca3PdPt6B2", "space_group": "R-3m", "property": "orbital make-up of the electronic states", "method": {"name": "r²SCAN, with Löwdin's projections of the states", "program": "our DFT code", "known_error": "In our tests on 61 crystals, our DFT code and VASP agreed within 0.05 eV on a centre and 1 point on a share nine times in ten, but another choice of orbitals often changes a share by 10 to 60% of itself, and typically moves a centre by 0.1 eV, or by 0.3 for an early metal's d and 0.7 for a metal's p."}, "notes": ["Our DFT code projects the states on free atoms' orbitals, made orthogonal by Löwdin's method, and our own script averages over energy, so counts and shares are approximate.", "A shell's centre is the mean energy of the middle 80% of its filled states, over all its element's atoms, and its marks are the means around their 10% and 90% points. Its count includes its share of the bonds, so a formally empty shell has one too.", "Energies are from the Fermi level, and states are counted down to −12 eV, or −17 for B 2p. A shell may have gaps between its marks, so its centre is a mean and needn't be a level. Weight in a distant band can pull a mark far out, and the centre too.", "Densities of states are of both spins, and are converged to about 5%, except beside narrow peaks and in dips. Those at the Fermi level are averaged over about 0.1 eV, so beside a steep edge they take in its tail.", "The rest of the states lies in shells that aren't named, such as most elements' outer s, or in no orbital, as between the atoms. Most metals' empty p shells aren't projected on, so their neighbours' counts and shares take in part of that weight.", "The empty d shell of Ca is projected on for the shares, and not for the counts.", "The d shell of Ca is wide enough to take in part of the neighbours' states, so its weight at the Fermi level can be too high.", "These states are calculated without spin–orbit coupling, which would split Pt 5d."], "structure": {"cell": {"a": 5.494, "c": 22.721}, "sites": [["Ca", "3a", 0, 0, 0], ["Ca", "6c", 0, 0, 0.1434], ["Pd", "3b", 0, 0, 0.5], ["Pt", "18h", 0.1663, 0.8337, 0.3993], ["B", "6c", 0, 0, 0.3322]], "relaxed_in": "r²SCAN", "starting_structure": "a calculated one from the Open Quantum Materials Database"}, "values": {"filled_shells": {"Pd 4d": {"electrons_per_atom": 9.5, "centre_eV": -2.61, "lower_mark_eV": -4.3, "upper_mark_eV": -1.2}, "Pt 5d": {"electrons_per_atom": 9.0, "centre_eV": -3.75, "lower_mark_eV": -6.2, "upper_mark_eV": -1.6}, "B 2p": {"electrons_per_atom": 2.6, "centre_eV": -5.38, "lower_mark_eV": -7.7, "upper_mark_eV": -1.1}}, "states_at_the_fermi_level_per_eV_per_atom": 0.18, "mean_states_per_eV_per_atom_in_ranges_from_the_fermi_level": {"−1.5 to 0 eV": 0.47, "−0.3 to 0 eV": 0.22, "0 to 0.3 eV": 0.2, "0 to 1.5 eV": 0.32}, "shares_at_the_fermi_level_percent": {"Pt 5d": 33, "Ca 3d": 16, "B 2p": 15, "Pd 4d": 6, "the rest": 30}, "states_at_the_fermi_level_per_eV_per_atom_of_its_element": {"Ca 3d": 0.12, "Pd 4d": 0.13, "Pt 5d": 0.12, "B 2p": 0.16}}, "ground_state": {"method": "r²SCAN", "program": "our DFT code", "energy_above_hull_meV_per_atom": 0, "magnetic_order": "none"}, "notes_on_the_results": {"notes": ["Within 1.5 eV of the Fermi level the density of states, per eV and atom and averaged over about 0.1 eV, is highest (0.71) at the lower end of that range. Within 1.5 eV of the Fermi level it is lowest (0.17) at +0.05 eV."]}, "run_times": {"this_property": ["Our DFT code, r²SCAN single point with density of states, 2 runs (12 atoms, 8×8×8 k-mesh, 14×14×14 k-mesh for the density of states): 32 to 40 s each on 16 vCPUs (AMD EPYC).", "Of these, the runs added for the analysis of the shells (methods run: r²SCAN) used 8.5 vCPU-minutes.", "Of these, the runs added for the analysis of the Fermi level (methods run: r²SCAN) used 11 vCPU-minutes.", "A calculation may also rest on runs that weren't added for it."]}}